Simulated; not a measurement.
{"formula": "K3Ho3PaS8", "space_group": "R-3m", "property": "magnetic ground state among collinear orders", "method": {"name": "r²SCAN+rVV10", "program": "our DFT code", "known_error": "On compounds of Ce, Yb and the actinides in our tests, it told rightly whether a magnet has a net moment or is an antiferromagnet in 29 of 41, and gave moments to 30 of 43 that have no magnetic order. Its competing phases and elements may have used any of our builds. Put on one zero, their energies agreed within 0.13 meV per atom in nine of ten, but about one magnetic run in fifty ended in another state."}, "notes": ["The moments are spins alone, and a site's is that within a sphere whose radius is about 0.4 of its atom's shortest bond.", "The values with spin–orbit coupling rest on a further run, with no atom moved and the spins started along c. All the others leave it out. That run, and the one without it on the same k-points, are VASP's in r²SCAN, since our DFT code can't add it with our PAW files that hold 4f electrons in the core. VASP's hold them there too.", "Few compounds of Pa have been made, so a missing competing phase is likelier than usual.", "Ho is calculated as trivalent, with its 4f electrons held in the core, so their moment and levels are left out. Its PAW file is pslibrary's, regenerated with an added f projector that was set by agreement with VASP.", "A partly filled 5f shell has several states in r²SCAN, and a calculation can end in one that is up to 0.1 eV per atom above the lowest, with another gap and another ranking of the magnetic orders.", "The moments on protactinium are the spins alone, without the orbital moment, which opposes the spin and is usually as large or larger. The real moments on protactinium, and their order, may be quite different, or they may vanish.", "r²SCAN puts the filled 5f levels of protactinium too high and the empty ones too low, so the real gap may be much wider than r²SCAN's.", "The ground state's values with spin–orbit coupling are our DFT code's without it, plus the changes that VASP finds in r²SCAN, since our DFT code can't add it with our PAW files that hold 4f electrons in the core."], "caution": "Some of these results are doubtful; see the notes after them.", "structure": {"cell": {"a": 7.993, "c": 22.027}, "sites": [["K", "9d", 0.5, 0, 0.5], ["Ho", "9e", 0.5, 0, 0], ["Pa", "3a", 0, 0, 0], ["S", "6c", 0, 0, 0.2663], ["S", "18h", 0.1669, 0.8331, 0.0667]], "relaxed_in": "r²SCAN+rVV10", "starting_structure": "a calculated one from the Alexandria database"}, "values": {"magnetic_order_without_4f_moments": "antiferromagnetic", "kind_of_order_is_decided_in_this_method": false, "net_moment_without_4f_moments_μB_per_formula_unit": 0.0, "site_moments_without_4f_moments_μB": {"Pa": [0.9, -0.9]}, "with_spin_orbit": {"sizes_of_spin_moments_without_4f_moments_μB": {"Pa": 0.87}}, "without_it_on_the_same_k_points": {"sizes_of_spin_moments_without_4f_moments_μB": {"Pa": 0.92}}, "list_of_orders": [{"order": "the ground state's order (spins opposed in 2/3 of the Pa–Pa pairs at 7.99 Å and 1/3 at 8.67 Å)", "energy_meV_per_magnetic_atom": -0.3}, {"order": "spins opposed in 2/3 of the Pa–Pa pairs at 7.99 Å and 2/3 at 8.67 Å", "energy_meV_per_magnetic_atom": -0.3}, {"order": "parallel spins", "energy_meV_per_magnetic_atom": 0}, {"order": "spins opposed in none of the Pa–Pa pairs at 7.99 Å and all at 8.67 Å", "energy_meV_per_magnetic_atom": 0.0}]}, "ground_state": {"method": "r²SCAN+rVV10", "program": "our DFT code", "energy_above_hull_meV_per_atom": 21}, "notes_on_the_results": {"notes": ["By their coarse meshes of k-points, the list's energies can be several meV off.", "The magnetic order is undecided, since the lowest states are too close to rank with confidence. One of them has a net moment of 1.0 μB per formula unit, and the values are for another. Spins are opposed in 2/3 of the Pa–Pa pairs at 7.99 Å and in 1/3 at 8.67 Å. The spins form alternating (101) layers, 6.6 Å apart. With its spins parallel, the net moment is 1.00 μB per formula unit, which counts the spin outside the spheres too. The spins lie 8.0 Å or more apart and hardly couple, so they would be paramagnetic at all but the lowest temperatures.", "This is the lowest state found from five collinear starts. The list's distances and energies, per Pa, are from rougher runs with fewer k-points, on the structure relaxed from parallel spins. With the full k-points, and relaxed only where that promised a gain, this state lies 0.3 meV per Pa below parallel spins. Relaxing this order promised next to no gain, so its structure is the one to which the parallel start relaxed. The gap depends on the order: in r²SCAN+rVV10 and on the same k-points, another state, with a net moment of 1.0 μB per formula unit, has a gap that is 0.06 eV narrower. The list leaves out the state without moments, which lies at +466.", "The ground state's band edges weren't searched for again with spin–orbit coupling, so its gap with that may be too wide."]}}